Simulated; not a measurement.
{"formula": "HfZr2Pd4P4", "space_group": "Pm", "property": "orbital make-up of the electronic states", "method": {"name": "r²SCAN, with Löwdin's projections of the states", "program": "our DFT code", "known_error": "In our tests on 61 crystals, our DFT code and VASP agreed within 0.05 eV on a centre and 1 point on a share nine times in ten, but another choice of orbitals often changes a share by 10 to 60% of itself, and typically moves a centre by 0.1 eV, or by 0.3 for an early metal's d and 0.7 for a metal's p."}, "notes": ["Our DFT code projects the states on free atoms' orbitals, made orthogonal by Löwdin's method, and our own script averages over energy, so counts and shares are approximate.", "A shell's centre is the mean energy of the middle 80% of its filled states, over all its element's atoms, and its marks are the means around their 10% and 90% points. Its count includes its share of the bonds, so a formally empty shell has one too.", "Energies are from the Fermi level, and states are counted down to −12 eV, or −17 for Hf 5d, Zr 4d and P 3p. A shell may have gaps between its marks, so its centre is a mean and needn't be a level. Weight in a distant band can pull a mark far out, and the centre too.", "Densities of states are of both spins, and are converged to about 5%, except beside narrow peaks and in dips. Those at the Fermi level are averaged over about 0.1 eV, so beside a steep edge they take in its tail.", "The rest of the states lies in shells that aren't named, such as most elements' outer s, or in no orbital, as between the atoms. Most metals' empty p shells aren't projected on, so their neighbours' counts and shares take in part of that weight.", "These states are calculated without spin–orbit coupling, which would split Hf 5d."], "structure": {"cell": {"a": 6.524, "b": 3.799, "c": 7.456, "beta": 90.37}, "sites": [["Hf", "1a", 0, 0, 0], ["Zr", "1b", 0.0694, 0.5, 0.3691], ["Zr", "1b", 0.5665, 0.5, 0.5168], ["Pd", "1a", 0.3867, 0, 0.2393], ["Pd", "1a", 0.891, 0, 0.6284], ["Pd", "1b", 0.1784, 0.5, 0.7506], ["Pd", "1b", 0.6811, 0.5, 0.1219], ["P", "1a", 0.2874, 0, 0.5591], ["P", "1a", 0.7795, 0, 0.3122], ["P", "1b", 0.2778, 0.5, 0.0614], ["P", "1b", 0.7731, 0.5, 0.8133]], "relaxed_in": "r²SCAN", "starting_structure": "a calculated one from the Open Quantum Materials Database"}, "values": {"filled_shells": {"Hf 5d": {"electrons_per_atom": 3.0, "centre_eV": -3.42, "lower_mark_eV": null, "upper_mark_eV": -0.9}, "Zr 4d": {"electrons_per_atom": 3.1, "centre_eV": -3.15, "lower_mark_eV": -8.0, "upper_mark_eV": -0.8}, "Pd 4d": {"electrons_per_atom": 9.2, "centre_eV": -3.96, "lower_mark_eV": -6.0, "upper_mark_eV": -1.8}, "P 3p": {"electrons_per_atom": 3.8, "centre_eV": -4.31, "lower_mark_eV": -6.6, "upper_mark_eV": -1.2}}, "states_at_the_fermi_level_per_eV_per_atom": 0.1, "mean_states_per_eV_per_atom_in_ranges_from_the_fermi_level": {"−1.5 to 0 eV": 0.45, "−0.3 to 0 eV": 0.11, "0 to 0.3 eV": 0.14, "0 to 1.5 eV": 0.43}, "shares_at_the_fermi_level_percent": {"Zr 4d": 37, "Pd 4d": 24, "P 3p": 23, "Hf 5d": 10, "the rest": 6}, "states_at_the_fermi_level_per_eV_per_atom_of_its_element": {"Hf 5d": 0.11, "Zr 4d": 0.21, "Pd 4d": 0.069, "P 3p": 0.066}}, "ground_state": {"method": "r²SCAN", "program": "our DFT code", "energy_above_hull_meV_per_atom": 11, "magnetic_order": "none"}, "notes_on_the_results": {"notes": ["Part of Hf 5d lies far down, among the s bands, which pull its lower mark down to −8.6 eV, so that isn't given as a value.", "Within 1.5 eV of the Fermi level the density of states, per eV and atom and averaged over about 0.1 eV, is highest (0.76) at −0.85 eV. Within 1.5 eV of the Fermi level it is lowest (0.095) at −0.10 eV."]}, "run_times": {"this_property": ["Our DFT code, r²SCAN single point with density of states (11 atoms, 270 k-points, 1,530-point k-mesh for the density of states): 70 s on 16 vCPUs (AMD EPYC)."]}}